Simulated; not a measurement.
{"subject": "Segregation of H to the coincidence interface of Cu(111) with Si-terminated 3C-SiC(111)", "series": ["Guests at the coincidence interface of Cu(111) with Si-terminated 3C-SiC(111), in which the guest changes", "H at the interfaces of Cu (fcc), in which the other material or the faces that meet changes"], "method": "Plane-wave PAW r²SCAN, at a cutoff of 510 eV, with no spin–orbit coupling, zero-point energy or entropy. The periodic cell has 163 sites and one guest for every 0.72 nm² of the interface, 9.1 Å from its images. Its size is fixed, and its second interface, whose atoms are held, is 14.4 Å away across the Cu. The learned potential PET-MAD proposed forms at the interface from 68 starts. r²SCAN relaxed 10 of those forms, mostly the likeliest to be lowest. The perfect crystal, in a cell of 108 sites, was searched likewise. The starts had the guest both on sites and in holes, and an atom that it replaces goes to the perfect crystal. A guest beside a vacancy wasn't tried, and a large one may lie lower there. Nor was it tried on the sites of the SiC or inside that, where it may lie lower. Relaxations ran to 0.015 eV/Å, looser than the program's default, on 6 k-points with a Gaussian smearing of 0.25 eV. Each energy is a single point on 34 k-points, at a smearing of 0.15 eV, with a search for lower electronic states, extrapolated to no smearing. In those the program solves a few k-points and interpolates to the rest, which isn't its default, and the search's trials take a coarser mesh. The other cells' meshes are about as dense. The other methods are such single points on r²SCAN's lowest structures, scaled to their own volume of Cu: PBEsol (480 eV, lengths × 0.9964) and RPBE (480 eV, lengths × 1.0269). Neighbours are an element's atoms up to 1.25 times as far as its nearest. A segregation energy is a form's energy less that of the guest's lowest form in the perfect crystal, so a negative one means that the interface binds it. Whether the guest would dissolve or precipitate isn't tested.", "known_errors": "In our tests on 6 cases at interfaces, twice the area moved the lowest segregation energy by 0.04 eV on average (8% of the mean size, and at most 0.11 eV), and the change in the work of separation by 0.07 eV on average (8% of the mean size, and at most 0.18 eV). Harder searches on other potentials found a form over 0.05 eV lower, in the bulk or at the interface, in none of 20 random cases, and on the faces in 4 of 20. None of those tests had a compound wire or SiO2. ", "lab_check": "Too few measurements could be compared to pass or fail our segregation energies at interfaces. Against the only one, a loosely measured enthalpy at Al's interface with Al₂O₃, r²SCAN bound the guest too weakly, by 57% of the measured size.", "clean_interface": {"method": "r²SCAN", "surface_cells_of_wire_and_partner": [13, 9], "angle_between_their_shortest_lattice_vectors_deg": 13.9, "wire_strain_percent": 0, "partner_principal_strains_percent": [-1.4, -1.4], "wire_thickness_A": 14.4, "partner_thickness_A": 10.3, "wire_atoms_in_a_full_layer": 13, "wire_atoms_added_at_the_interface": 0, "wires_outer_layers": [{"atoms": 13, "spacing_from_the_partners_first_layer_A": 2.2}], "pairs_across_the_interface": {"Cu-C": {"shortest_A": 2.81}, "Cu-Si": {"shortest_A": 2.33, "within_2.92_A": {"pairs_per_nm2": 26.4, "mean_A": 2.55}}}, "work_of_separation_J_m2": 3.3, "work_of_parting_one_layer_within_the_wire_J_m2": 2.95, "found_by": "learned potentials' searches over translations and the number of the wire's atoms, with the lowest forms relaxed in r²SCAN. The orientation and termination were chosen, and the interface was kept sharp."}, "in_the_perfect_crystal": [{"form": "interstitial", "r²SCAN": {"nearest_site_of_the_clean_cell_A": 1.79, "guest_to_neighbours_A": {"Cu": [1.83, 1.83, 1.83, 1.83, 1.83, 1.83]}, "guest_Voronoi_volume_A3": 6.1, "largest_move_of_the_host_A": 0.04, "guest_Bader_charge_e": -0.28}}, {"form": "interstitial", "r²SCAN": {"nearest_site_of_the_clean_cell_A": 1.55, "guest_to_neighbours_A": {"Cu": [1.64, 1.64, 1.64, 1.64]}, "guest_Voronoi_volume_A3": 7.0, "largest_move_of_the_host_A": 0.09, "guest_Bader_charge_e": -0.3, "above_the_lowest_eV": 0.21}}], "at_the_interface": [{"form": "interstitial, 0.4 Å from the plane", "such_places_per_nm2": 4.17, "r²SCAN": {"nearest_site_of_the_clean_cell_A": 1.55, "guest_to_neighbours_A": {"Cu": [1.64, 1.7, 1.74], "Si": [2.14, 2.41, 2.58]}, "guest_Voronoi_volume_A3": 8.1, "largest_move_of_the_host_A": 0.16, "guest_Bader_charge_e": -0.28, "segregation_energy_eV": -0.15}}, {"form": "interstitial, 0.2 Å from the plane", "such_places_per_nm2": 4.17, "r²SCAN": {"nearest_site_of_the_clean_cell_A": 1.41, "guest_to_neighbours_A": {"Si": [1.61], "Cu": [1.61, 1.77]}, "guest_Voronoi_volume_A3": 8.5, "largest_move_of_the_host_A": 0.21, "guest_Bader_charge_e": -0.63, "segregation_energy_eV": -0.07}}, {"form": "interstitial, 0.3 Å from the plane", "such_places_per_nm2": 4.17, "r²SCAN": {"nearest_site_of_the_clean_cell_A": 1.44, "guest_to_neighbours_A": {"Cu": [1.61, 1.83, 1.97], "Si": [1.62]}, "guest_Voronoi_volume_A3": 8.3, "largest_move_of_the_host_A": 0.25, "guest_Bader_charge_e": -0.62, "segregation_energy_eV": -0.07}}, {"form": "interstitial, 2.2 Å from the plane", "such_places_per_nm2": 4.17, "r²SCAN": {"nearest_site_of_the_clean_cell_A": 1.73, "guest_to_neighbours_A": {"Cu": [1.8, 1.81, 1.83, 1.83, 1.84, 1.85]}, "guest_Voronoi_volume_A3": 6.1, "largest_move_of_the_host_A": 0.07, "guest_Bader_charge_e": -0.29, "segregation_energy_eV": -0.05}}, {"form": "interstitial, 2.2 Å from the plane", "such_places_per_nm2": 4.17, "r²SCAN": {"nearest_site_of_the_clean_cell_A": 1.75, "guest_to_neighbours_A": {"Cu": [1.8, 1.82, 1.82, 1.83, 1.86, 1.89]}, "guest_Voronoi_volume_A3": 6.2, "largest_move_of_the_host_A": 0.06, "guest_Bader_charge_e": -0.29, "segregation_energy_eV": -0.04}}, {"form": "interstitial, 2.2 Å from the plane", "such_places_per_nm2": 4.17, "r²SCAN": {"nearest_site_of_the_clean_cell_A": 1.65, "guest_to_neighbours_A": {"Cu": [1.73, 1.79, 1.86, 1.87, 1.9, 1.91]}, "guest_Voronoi_volume_A3": 6.3, "largest_move_of_the_host_A": 0.08, "guest_Bader_charge_e": -0.28, "segregation_energy_eV": 0.03}}], "lowest_form": {"segregation_energy_eV": {"r²SCAN": -0.15, "PBEsol": -0.13, "RPBE": -0.15}, "agreement": "The methods agree on the sign. In r²SCAN, PBEsol and RPBE the interface binds the guest. They span 0.02 eV, or 13% of the largest."}, "cohesion": {"method": "The cell is parted between its two materials by 13 Å of vacuum, with a dipole correction, and relaxed. The change in the work of separation is the guest's energy on the faces less that in its lowest form at the interface (Rice and Wang's measure), so a positive one strengthens it and a negative one embrittles it. This is ideal brittle parting, with no plasticity, and it matters only as far as the guest gathers there. r²SCAN relaxed 3 of the potential's forms on the faces. The two materials stay joined at the cell's second interface.", "lab_check": "This sort missed its lab check, of the sign of a guest's effect on adhesion. With the guest in the lowest form that counted on either face, r²SCAN (in some cases r²SCAN+rVV10) had the right sign in 12 of 13 cases where it lowers a measured adhesion, and in 6 of 11 where it raises one (3 of 11 before we found values on oxides' faces unsound, and stopped counting them). With the guest kept on the wire's face those were 9 of 13 and 9 of 11. Most of the measurements are loose, and a bare face can be far more reactive than a real one.", "doubts": ["Some of these results are doubtful; see the notes after them."], "with_the_guest_on_the_face_of_the_wire": {"form": "added, 1.0 Å beyond the outermost plane of the face of Cu", "r²SCAN": {"guest_to_neighbours_A": {"Cu": [1.73, 1.73, 1.73]}, "largest_move_of_the_host_A": 0.05, "guest_Bader_charge_e": -0.3, "change_in_work_function_eV": -0.03, "segregation_energy_eV": -0.76}, "change_in_work_of_separation_eV_per_guest": {"r²SCAN": -0.61, "PBEsol": -0.55, "RPBE": -0.5}, "at_this_coverage": {"r²SCAN": {"J_m2": -0.14, "percent_of_the_clean_work": -4.1}}, "agreement": "The methods agree on the sign. In r²SCAN, PBEsol and RPBE it lowers the work of this parting, which isn't the easiest. They span 0.11 eV, or 18% of the largest."}, "with_the_guest_on_the_face_of_the_other_material": {"form": "added, 1.5 Å beyond the outermost plane of the face of SiC", "r²SCAN": {"guest_to_neighbours_A": {"Si": [1.49]}, "largest_move_of_the_host_A": 0.03, "guest_Bader_charge_e": -0.71, "change_in_work_function_eV": -0.04, "segregation_energy_eV": -1.96}, "change_in_work_of_separation_eV_per_guest": {"r²SCAN": -1.82, "PBEsol": -1.67, "RPBE": -1.8}, "at_this_coverage": {"r²SCAN": {"J_m2": -0.41, "percent_of_the_clean_work": -12.3}}, "agreement": "The methods agree on the sign. In r²SCAN, PBEsol and RPBE it lowers the work of separation of the interface. They span 0.15 eV, or 8% of the largest."}, "notes_on_the_results": {"doubts": ["In r²SCAN, PBEsol and RPBE, on the faces, the cell without the guest is magnetic, and the guest can change its moments.", "The clean Cu parts more easily within itself, so this isn't where the joint would break, and its own atoms may also gain by staying on the other face."]}}, "structure": {"about": "The lowest form at the interface, relaxed in r²SCAN, in Å, from the guest outwards. The interface is normal to z.", "cell": [[8.849, 2.189, 0.0], [-6.32, 6.568, 0.0], [0.0, 0.0, 24.691]], "atoms": "H 0.00 0.00 0.00; Cu 1.19 0.80 -0.80; Cu -0.02 -1.51 -0.77; Cu -1.42 0.67 -0.74; Si 1.15 0.89 1.57; Si -1.83 0.14 1.56; Si 0.31 -2.05 1.53; C -0.55 1.35 2.19; C 1.57 -0.83 2.18; Cu 2.52 -1.42 -0.74; C -1.39 -1.57 2.18; Cu -0.16 2.94 -0.74; Cu -2.64 -1.48 -0.67; Cu 1.19 -0.69 -2.83; Cu -1.35 -0.71 -2.81; Cu -0.12 1.50 -2.82; Si -0.97 3.05 1.52; Si 3.26 -1.32 1.52; Cu 3.68 0.83 -0.71; Cu 1.20 -3.62 -0.58; C 2.40 2.11 2.20; Cu 2.38 2.99 -0.68; Cu -1.36 -3.63 -0.65; Cu -2.61 2.92 -0.60; Cu 2.43 1.52 -2.80; Cu -3.90 0.75 -0.55; Cu -0.09 -2.91 -2.78; Cu -2.63 1.51 -2.75; Si -2.66 -2.78 1.51; C -3.51 0.63 2.21; Si -0.55 1.35 4.09; C 0.72 -3.75 2.20; Si 1.56 -0.83 4.08; Si -1.39 -1.57 4.08; Cu 2.42 -2.88 -2.75; Cu 3.71 -0.66 -2.78; C -0.12 -0.35 4.71; Cu 1.15 3.67 -2.77; Cu -2.62 -2.89 -2.74; Cu -3.86 -0.67 -2.75; Si -3.92 2.33 1.55; Cu -1.40 3.71 -2.76; Cu -0.10 0.05 -4.86; C 4.51 -0.09 2.19; Si -4.77 -0.58 1.53; Si 2.40 2.09 4.09; Cu 4.97 -1.41 -0.65; C 3.67 -3.02 2.19; C 0.71 2.57 4.71; Cu 1.16 -2.14 -4.85; Si -3.50 0.63 4.10; Cu 2.43 0.07 -4.86; Cu -1.37 -2.15 -4.84; Cu 1.15 2.25 -4.85; Cu -2.63 0.06 -4.83; C 2.82 0.39 4.71; Cu -1.38 2.25 -4.84; C -2.23 1.84 4.72; Si 0.72 -3.75 4.10; C 1.98 -2.54 4.71; C -3.07 -1.08 4.72; C -0.97 -3.27 4.72; Cu -5.15 1.50 -2.74; Si 4.51 -0.10 4.09; Si 3.67 -3.03 4.09; Cu 3.68 -2.12 -4.83; Cu -3.90 2.25 -4.82; Si -0.13 -0.36 6.60; Cu 4.96 0.07 -4.82; Cu -0.11 -1.39 -6.90; Cu 1.15 0.81 -6.90; C 4.93 -1.80 4.72; Cu -5.15 0.06 -4.82; Cu -1.37 0.80 -6.90; C -5.18 1.11 4.72; Si 0.71 2.57 6.61; Si 2.82 0.38 6.60; Si -2.23 1.84 6.61; Si -6.88 1.63 1.53; C 6.61 -2.29 2.19; Si 1.98 -2.54 6.61; C 1.14 0.86 7.22; Si -3.07 -1.08 6.62; Cu 2.42 -1.38 -6.90; Si -0.97 -3.28 6.62; C -1.80 0.13 7.24; Cu -2.63 -1.39 -6.90; Cu -0.12 3.00 -6.89; C 0.29 -2.05 7.23; Cu 1.15 -3.58 -6.89; Cu 3.69 0.81 -6.90; Cu -1.38 -3.58 -6.90; Cu 2.41 2.99 -6.89; C -0.96 3.05 7.23; Cu -3.90 0.81 -6.89; Cu -2.65 3.00 -6.89; C 3.24 -1.32 7.24; Si 6.61 -2.29 4.09; Cu 6.21 -2.13 -4.82; C -2.65 -2.79 7.25; Cu -6.43 2.23 -4.83; Si 4.93 -1.81 6.62; Si -5.18 1.11 6.62; C -3.92 2.32 7.23; Cu 4.95 -1.38 -6.89; C -4.76 -0.60 7.23; Cu 1.15 -0.64 -8.96; Cu -0.12 1.55 -8.95; Cu -1.37 -0.64 -8.96; Si 1.14 0.86 9.12; Si -1.80 0.13 9.14; Si 0.29 -2.07 9.14; Cu -0.12 -2.84 -8.96; Cu 2.41 1.56 -8.95; Cu -2.64 1.55 -8.94; Si -0.97 3.05 9.14; Cu 2.41 -2.82 -8.94; Cu 3.68 -0.62 -8.96; Cu -2.65 -2.83 -8.97; Cu 1.14 3.74 -8.96; Cu -3.90 -0.64 -8.96; Si 3.24 -1.33 9.14; C -0.53 1.36 9.76; C 1.54 -0.84 9.76; Si -2.65 -2.79 9.16; C -1.39 -1.57 9.77; C -6.87 1.58 7.24; Si -3.92 2.32 9.14; C 2.41 2.05 9.76; Si -4.75 -0.60 9.14; C -3.49 0.61 9.71; C 0.71 -3.77 9.71; Cu -5.17 1.55 -8.95; Cu 4.93 -2.82 -8.95; C 4.50 -0.12 9.77; C 3.66 -3.03 9.71; Cu -0.11 0.10 -11.02; Cu 1.13 -2.10 -11.01; Cu 2.41 0.13 -11.02; Cu 1.12 2.29 -11.02; Cu -2.62 0.11 -11.02; Cu -1.38 -2.10 -11.04; Cu -1.40 2.32 -11.01; Si -6.87 1.58 9.14; Cu -0.17 -1.36 11.58; Cu 1.14 0.86 11.58; Cu -1.32 0.95 11.63; Cu 3.65 -2.05 -11.01; Cu -3.92 2.30 -11.00; Cu 2.29 -1.32 11.63; Cu -2.58 -1.32 11.57; Cu -0.12 3.10 11.58; C 6.62 -2.31 9.77; Cu 4.95 0.13 -11.04; Cu -5.16 0.11 -11.01; Cu 3.71 0.83 11.58; Cu -1.41 -3.59 11.57; Cu 2.45 2.94 11.63; Cu 1.08 -3.60 11.66; Cu -3.82 0.84 11.66; Cu -2.69 3.13 11.66; Cu 4.88 -1.28 11.57; Cu 6.17 -2.08 -11.04; Cu -6.46 2.27 -11.02"}, "run_times": ["relaxations with the learned potential PET-MAD, which propose the guest's sites, 3 runs (108 to 163 atoms): 102 to 330 s each on 16 vCPUs (AMD EPYC, Intel Xeon).", "r²SCAN relaxation, 16 runs (108 to 164 atoms): 88 to 253 s each on 8 vCPUs (AMD EPYC).", "r²SCAN single point, with a search for lower electronic states, in the DFT code, 4 runs (108 to 164 atoms): 36 to 123 s each on one H200.", "r²SCAN single point, with a search for lower electronic states, in the DFT code, 9 runs (109 to 164 atoms): 390 to 778 s each on 16 vCPUs (AMD EPYC, Intel Xeon).", "PBEsol stresses of the perfect crystal, for its lattice, in the DFT code (1 atoms): 4 s on 16 vCPUs (AMD EPYC).", "PBEsol single point, with a search for lower electronic states, in the DFT code, 6 runs (108 to 164 atoms): 22 to 83 s each on one H200.", "RPBE stresses of the perfect crystal, for its lattice, in the DFT code (1 atoms): 5 s on 16 vCPUs (AMD EPYC).", "RPBE single point, with a search for lower electronic states, in the DFT code, 6 runs (109 to 164 atoms): 28 to 87 s each on one H200.", "RPBE single point, with a search for lower electronic states, in the DFT code (108 atoms): 30 s on one H100.", "r²SCAN relaxation, 5 runs (163 to 164 atoms): 18 to 29 s each on one H200.", "r²SCAN single point, with a search for lower electronic states, in the DFT code (164 atoms): 121 s on one H100.", "PBEsol single point, with a search for lower electronic states, in the DFT code (163 atoms): 99 s on one H100."]}